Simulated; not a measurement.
{"formula": "ScAl3", "space_group": "Pm-3m", "property": "dilute substitutional solute", "of": {"solute": "Si"}, "method": {"name": "r²SCAN supercell, relaxed in a fixed cell and corrected for its strain", "program": "dft", "known_error": "In pure non-magnetic metals, plain r²SCAN missed 22 measured heats of solution by 0.13 eV on average and up to 0.5, 32 changes of volume by 0.6 Å³ and up to 3.8, with transition metals' the worst, and 18 bindings with a vacancy by 0.07 eV and up to 0.2, and all three heats at saturation were 0.3 to 0.7 eV too high; no compound was checked."}, "notes": ["One atom of Si took the place of one of Al or Sc in a supercell of 48 atoms that repeats every 10.0 Å, and the atoms were relaxed in the fixed cell. Each of two unlike sites was calculated.", "No site between the atoms was calculated. Each relaxation kept its starting symmetry, so a lower form with less would have been missed. Zero-point motion and the entropy of vibrations are left out."], "caution": "The crystal's structure or ground state is in some doubt; see the notes after the results.", "values": {"replaces": "Al", "heat_of_solution_from_its_element_eV": 0.07, "chemical_potential_of_the_replaced_atom_for_that_heat_from_its_element_eV": -0.33, "heat_of_solution_at_saturation_eV": 0.38, "change_of_volume_Å3_per_solute_atom": -3.6, "strongest_binding_with_a_neighbouring_vacancy_that_is_not_rare_at_that_chemical_potential_eV": 0.24, "that_vacancy_is_of": "Al"}, "structure": {"cell": {"a": 4.086}, "sites": [["Sc", "1a", 0, 0, 0], ["Al", "3c", 0, 0.5, 0.5]], "relaxed_in": "r²SCAN", "starting_structure": "a calculated one from the Materials Project"}, "ground_state": {"method": "r²SCAN", "program": "dft", "energy_above_hull_meV_per_atom": 0, "magnetic_order": "none"}, "notes_on_the_results": {"notes": ["Its heat of solution on Al is 0.07 eV, counted from Si (space group Fd-3m). That is for the growth of the host that favours the solute most, with a chemical potential, counted from the element at 0 K, of −0.33 eV for Al, in equilibrium with solid ScAl₂ from the Materials Project. It would be 1.58 eV on Sc, in the growth that favours each. So those differences aren't site preferences. In a growth in which the host is poorest in Al, the Si prefers the site of Al to that of Sc by 2.51 eV. In a growth in which the host is poorest in Sc, the Si prefers the site of Al to that of Sc by 1.18 eV. At saturation the heat on Al is 0.38 eV, with chemical potentials, counted from the elements at 0 K, of 0.00 eV for Si and −0.03 eV for Al, in equilibrium with elemental Si and solid Sc₂Al₃Si₂ (structure by analogy). That heat depends on how stable solid Sc₂Al₃Si₂ really is, for which only a predicted structure was used. The higher that is, the less dissolves.", "Relaxing moves the nearest atoms: 4 Sc by 0.06 Å inwards on average; 8 Al by 0.02 Å outwards on average. By the cell's stress and the host's bulk modulus, each atom of Si would shrink the crystal by 3.6 Å³, or 21% of a mean atom's volume. No moment was put on the solute.", "Its binding energy with a vacancy of Al at 2.89 Å is 0.24 eV, so they attract. There the Si, which is on Al, hardly moves towards the empty site or away. With other neighbours it is 0.06 eV for Sc at 2.89 Å. Each is counted from the solute and the vacancy in cells of their own, with every cell corrected for its strain. A lone vacancy takes 1.19 eV on Al and 1.53 eV on Sc, in the growth for which the heat of solution is given. A kind that takes over 0.3 eV more than the cheapest is rare, and its binding doesn't count.", "The remaining notes are on the crystal's structure and ground state.", "Learned potentials relaxed some other structures of this formula and put them higher, and DFT didn't calculate them, so one may still be lower."]}, "run_times": {"this_property": ["Choice of a supercell: 2 s on 16 vCPUs (Intel Xeon).", "r²SCAN single point, 3 runs (4 atoms, 2,304 k-points): 13 to 18 s each on 4 vCPUs (AMD EPYC), summing to 48 s.", "r²SCAN single point, 12 runs: from 25 s (47 atoms, 3×3×3 k-mesh, spin-polarised) to 2.1 min (47 atoms, 192 k-points) on 16 vCPUs (AMD EPYC), summing to 12 min.", "r²SCAN relaxation in a fixed cell, 12 runs (3×3×3 k-mesh): from 14 s (48 atoms, 3 steps) to 41 s (47 atoms, 4 steps) on 16 vCPUs, summing to 4.8 min.", "Together these used 4.6 vCPU-hours.", "Its runs, timed or not, include those on the perfect crystal, but not any shared ones behind its elements' energies and its competing phases."]}}